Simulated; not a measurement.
{"formula": "Mg48Si34O85(OH)62", "space_group": "Pm", "property": "relaxed structure and ground state", "method": {"name": "PBE+D3", "program": "dft", "in_general": "The crystal is relaxed with density functional theory in a plane-wave PAW code, using PBE+D3, with spin. That is PBE, a GGA functional, with the D3(BJ) correction for dispersion forces. DFT starts from a learned potential's guess (PET-MAD or PET-OMat) where that lies near the starting structure, and from the starting structure too where the guess goes far. A few collinear magnetic orders are tried wherever a moment survives, and the relaxation keeps the starting symmetry unless such an order lowers it. All this is at 0 K, for perfectly ordered crystals, without zero-point energy, spin–orbit coupling or a Hubbard U."}, "structure": {"cell": {"a": 7.226, "b": 9.268, "c": 43.54, "beta": 90.98}, "sites": [["Mg", "1a", 0, 0, 0], ["Mg", "1a", -0.0018, 0, 0.2498], ["Mg", "1a", 0.0209, 0, 0.1246], ["Mg", "1a", 0.8287, 0, 0.6265], ["Mg", "1a", 0.8335, 0, 0.502], ["Mg", "1a", 0.8585, 0, 0.7508], ["Mg", "1a", 0.8946, 0, 0.3769], ["Mg", "1a", 0.9319, 0, 0.8753], ["Mg", "1b", 0.0161, 0.5, 0.0623], ["Mg", "1b", 0.0157, 0.5, 0.1871], ["Mg", "1b", 0.8268, 0.5, 0.5643], ["Mg", "1b", 0.8385, 0.5, 0.6886], ["Mg", "1b", 0.8508, 0.5, 0.4394], ["Mg", "1b", 0.8893, 0.5, 0.8132], ["Mg", "1b", 0.9537, 0.5, 0.3125], ["Mg", "1b", 0.9724, 0.5, 0.9375], ["Mg", "2c", -0.011, 0.3343, 0.2501], ["Mg", "2c", 0.0028, 0.3346, 1.0004], ["Mg", "2c", 0.0158, 0.1655, 0.0627], ["Mg", "2c", 0.0116, 0.1655, 0.1875], ["Mg", "2c", 0.0191, 0.3345, 0.1251], ["Mg", "2c", 0.8294, 0.3345, 0.6261], ["Mg", "2c", 0.8289, 0.1655, 0.5639], ["Mg", "2c", 0.838, 0.1654, 0.6882], ["Mg", "2c", 0.8373, 0.3346, 0.5016], ["Mg", "2c", 0.8552, 0.3347, 0.7504], ["Mg", "2c", 0.8592, 0.1655, 0.4392], ["Mg", "2c", 0.8887, 0.166, 0.8125], ["Mg", "2c", 0.8931, 0.3345, 0.3762], ["Mg", "2c", 0.9322, 0.3357, 0.8753], ["Mg", "2c", 0.9536, 0.1654, 0.3131], ["Mg", "2c", 0.973, 0.166, 0.9382], ["H", "1a", 0.1185, 0, 0.5453], ["H", "1a", 0.1233, 0, 0.6674], ["H", "1a", 0.1558, 0, 0.4239], ["H", "1a", 0.1654, 0, 0.7896], ["H", "1a", 0.2249, 0, 0.9144], ["H", "1a", 0.2385, 0, 0.2947], ["H", "1a", 0.278, 0, 0.0392], ["H", "1a", 0.2833, 0, 0.1657], ["H", "1a", 0.5606, 0, 0.5863], ["H", "1a", 0.5777, 0, 0.712], ["H", "1a", 0.5813, 0, 0.4591], ["H", "1a", 0.6378, 0, 0.8363], ["H", "1a", 0.6639, 0, 0.3317], ["H", "1a", 0.6952, 0, 0.9606], ["H", "1a", 0.7196, 0, 0.2047], ["H", "1a", 0.7292, 0, 0.0828], ["H", "1b", 0.1169, 0.5, 0.6063], ["H", "1b", 0.1286, 0.5, 0.4844], ["H", "1b", 0.1376, 0.5, 0.7284], ["H", "1b", 0.2008, 0.5, 0.8525], ["H", "1b", 0.1826, 0.5, 0.3583], ["H", "1b", 0.2594, 0.5, 0.976], ["H", "1b", 0.2666, 0.5, 0.2303], ["H", "1b", 0.2861, 0.5, 0.1023], ["H", "1b", 0.5647, 0.5, 0.6492], ["H", "1b", 0.5648, 0.5, 0.5232], ["H", "1b", 0.6001, 0.5, 0.775], ["H", "1b", 0.608, 0.5, 0.3952], ["H", "1b", 0.6629, 0.5, 0.8978], ["H", "1b", 0.6911, 0.5, 0.2659], ["H", "1b", 0.7193, 0.5, 0.0219], ["H", "1b", 0.7298, 0.5, 0.1438], ["H", "2c", 0.2254, 0.3274, 0.9148], ["H", "2c", 0.2286, 0.3225, 0.2943], ["H", "2c", 0.2601, 0.1716, 0.9788], ["H", "2c", 0.2794, 0.3256, 0.0421], ["H", "2c", 0.2659, 0.1801, 0.2303], ["H", "2c", 0.2824, 0.3225, 0.1673], ["H", "2c", 0.2862, 0.1758, 0.1047], ["H", "2c", 0.5662, 0.177, 0.5219], ["H", "2c", 0.5609, 0.324, 0.5841], ["H", "2c", 0.5643, 0.1749, 0.6464], ["H", "2c", 0.5761, 0.3263, 0.7089], ["H", "2c", 0.5822, 0.3213, 0.4593], ["H", "2c", 0.5993, 0.1711, 0.7722], ["H", "2c", 0.6186, 0.176, 0.3956], ["H", "2c", 0.6378, 0.3275, 0.8363], ["Si", "2c", 0.2143, 0.1659, 0.6066], ["Si", "2c", 0.2159, 0.3343, 0.5462], ["Si", "2c", 0.2205, 0.3341, 0.667], ["Si", "2c", 0.2265, 0.1654, 0.4861], ["Si", "2c", 0.235, 0.1656, 0.7273], ["Si", "2c", 0.2473, 0.3356, 0.4265], ["Si", "2c", 0.2587, 0.3351, 0.7871], ["Si", "2c", 0.3006, 0.1646, 0.8464], ["Si", "2c", 0.2921, 0.165, 0.3676], ["Si", "2c", 0.5623, 0.1646, 0.9036], ["Si", "2c", 0.5571, 0.3349, 0.3217], ["Si", "2c", 0.6013, 0.3352, 0.963], ["Si", "2c", 0.6013, 0.1629, 0.2626], ["Si", "2c", 0.6216, 0.1654, 0.0227], ["Si", "2c", 0.6228, 0.3357, 0.2031], ["Si", "2c", 0.632, 0.3345, 0.0829], ["Si", "2c", 0.6326, 0.1651, 0.1431], ["O", "1a", -0.015, 0, 0.5442], ["O", "1a", -0.0102, 0, 0.6673], ["O", "1a", 0.0232, 0, 0.4208], ["O", "1a", 0.032, 0, 0.7904], ["O", "1a", 0.0903, 0, 0.9145], ["O", "1a", 0.1046, 0, 0.295], ["O", "1a", 0.1443, 0, 0.0409], ["O", "1a", 0.1497, 0, 0.1672], ["O", "1a", 0.2994, 0, 0.6035], ["O", "1a", 0.3129, 0, 0.4824], ["O", "1a", 0.3183, 0, 0.7235], ["O", "1a", 0.371, 0, 0.8375], ["O", "1a", 0.3745, 0, 0.3645], ["O", "1a", 0.4914, 0, 0.9125], ["O", "1a", 0.513, 0, 0.2613], ["O", "1a", 0.5462, 0, 0.1456], ["O", "1a", 0.5378, 0, 0.0266], ["O", "1a", 0.6942, 0, 0.5847], ["O", "1a", 0.7114, 0, 0.7102], ["O", "1a", 0.7152, 0, 0.4584], ["O", "1a", 0.7723, 0, 0.8363], ["O", "1a", 0.7977, 0, 0.3316], ["O", "1a", 0.8287, 0, 0.9601], ["O", "1a", 0.8528, 0, 0.2066], ["O", "1a", 0.8628, 0, 0.0833], ["O", "1b", -0.0047, 0.5, 0.4826], ["O", "1b", 0.0041, 0.5, 0.7288], ["O", "1b", 0.0672, 0.5, 0.8522], ["O", "1b", 0.0487, 0.5, 0.3578], ["O", "1b", 0.1256, 0.5, 0.9777], ["O", "1b", 0.1328, 0.5, 0.2308], ["O", "1b", 0.1525, 0.5, 0.104], ["O", "1b", 0.3016, 0.5, 0.5429], ["O", "1b", 0.3049, 0.5, 0.6638], ["O", "1b", 0.3398, 0.5, 0.7817], ["O", "1b", 0.3356, 0.5, 0.4225], ["O", "1b", 0.4877, 0.5, 0.3154], ["O", "1b", 0.5199, 0.5, 0.9684], ["O", "1b", 0.5351, 0.5, 0.2044], ["O", "1b", 0.5469, 0.5, 0.086], ["O", "1b", 0.6983, 0.5, 0.6474], ["O", "1b", 0.6984, 0.5, 0.5218], ["O", "1b", 0.734, 0.5, 0.7733], ["O", "1b", 0.7418, 0.5, 0.3943], ["O", "1b", 0.7965, 0.5, 0.8984], ["O", "1b", 0.8241, 0.5, 0.2684], ["O", "1b", 0.8528, 0.5, 0.0218], ["O", "1b", 0.8632, 0.5, 0.1449], ["O", "1b", 0.9834, 0.5, 0.6058], ["O", "2c", -0.0075, 0.1661, 0.606], ["O", "2c", -0.0058, 0.3343, 0.5445], ["O", "2c", -0.0012, 0.3336, 0.6674], ["O", "2c", 0.0051, 0.1651, 0.4831], ["O", "2c", 0.0136, 0.1666, 0.7288], ["O", "2c", 0.0266, 0.3367, 0.4216], ["O", "2c", 0.0379, 0.3332, 0.7899], ["O", "2c", 0.0739, 0.1707, 0.3592], ["O", "2c", 0.0819, 0.167, 0.8528], ["O", "2c", 0.0915, 0.3319, 0.915], ["O", "2c", 0.0951, 0.3316, 0.2944], ["O", "2c", 0.1262, 0.1667, 0.9781], ["O", "2c", 0.1325, 0.1691, 0.2307], ["O", "2c", 0.1455, 0.3324, 0.0413], ["O", "2c", 0.1487, 0.3317, 0.1673], ["O", "2c", 0.1523, 0.1679, 0.1043], ["O", "2c", 0.2999, 0.265, 0.5786], ["O", "2c", 0.3028, 0.2368, 0.6385], ["O", "2c", 0.3049, 0.2316, 0.5191], ["O", "2c", 0.3136, 0.2631, 0.6985], ["O", "2c", 0.3183, 0.2735, 0.4603], ["O", "2c", 0.3333, 0.235, 0.7585], ["O", "2c", 0.3618, 0.2709, 0.8181], ["O", "2c", 0.3429, 0.2216, 0.4026], ["O", "2c", 0.4325, 0.2217, 0.8749], ["O", "2c", 0.4204, 0.2709, 0.3474], ["O", "2c", 0.4995, 0.2714, 0.9318], ["O", "2c", 0.4974, 0.2459, 0.2905], ["O", "2c", 0.5251, 0.2344, 0.9914], ["O", "2c", 0.5277, 0.2436, 0.231], ["O", "2c", 0.5412, 0.2635, 0.0513], ["O", "2c", 0.5429, 0.2611, 0.1711], ["O", "2c", 0.5471, 0.2374, 0.1112], ["O", "2c", 0.6948, 0.332, 0.5844], ["O", "2c", 0.6982, 0.1676, 0.6471], ["O", "2c", 0.7, 0.1683, 0.5216], ["O", "2c", 0.71, 0.3325, 0.7098], ["O", "2c", 0.7157, 0.331, 0.4584], ["O", "2c", 0.7333, 0.1666, 0.7728], ["O", "2c", 0.7521, 0.1682, 0.3949], ["O", "2c", 0.7716, 0.3319, 0.8359], ["O", "2c", 0.7815, 0.167, 0.8977], ["O", "2c", 0.7748, 0.3281, 0.3304], ["O", "2c", 0.8223, 0.3333, 0.9606], ["O", "2c", 0.8218, 0.1641, 0.2676], ["O", "2c", 0.8432, 0.1664, 0.0217], ["O", "2c", 0.8442, 0.3347, 0.206], ["O", "2c", 0.8543, 0.1658, 0.1446], ["O", "2c", 0.8537, 0.3338, 0.0832]], "relaxed_in": "PBE+D3", "starting_structure": "a measured one from the Crystallography Open Database", "before_relaxation": {"space_group": "Pm", "cell": {"a": 7.263, "b": 9.251, "c": 43.505, "beta": 91.32}, "sites": [["Mg", "1a", 0, 0, 0], ["Mg", "1a", 0.0065, 0, 0.2498], ["Mg", "1a", 0.0219, 0, 0.1245], ["Mg", "1a", 0.8448, 0, 0.6256], ["Mg", "1a", 0.8573, 0, 0.5014], ["Mg", "1a", 0.8692, 0, 0.7502], ["Mg", "1a", 0.9219, 0, 0.3759], ["Mg", "1a", 0.9344, 0, 0.8756], ["Mg", "1b", 0.0139, 0.5, 0.0623], ["Mg", "1b", 0.0186, 0.5, 0.1872], ["Mg", "1b", 0.8453, 0.5, 0.5637], ["Mg", "1b", 0.8519, 0.5, 0.6878], ["Mg", "1b", 0.8815, 0.5, 0.4389], ["Mg", "1b", 0.8974, 0.5, 0.813], ["Mg", "1b", 0.9692, 0.5, 0.3127], ["Mg", "1b", 0.9721, 0.5, 0.9379], ["Mg", "2c", 0.0014, 0.3338, 0.2498], ["Mg", "2c", 0.0011, 0.3336, 0.9999], ["Mg", "2c", 0.014, 0.1661, 0.0622], ["Mg", "2c", 0.0161, 0.1661, 0.1872], ["Mg", "2c", 0.0194, 0.3332, 0.1244], ["Mg", "2c", 0.8447, 0.3335, 0.6253], ["Mg", "2c", 0.8459, 0.1667, 0.5635], ["Mg", "2c", 0.8517, 0.1667, 0.6877], ["Mg", "2c", 0.8559, 0.3336, 0.5012], ["Mg", "2c", 0.8681, 0.3334, 0.75], ["Mg", "2c", 0.8794, 0.1657, 0.4388], ["Mg", "2c", 0.8963, 0.166, 0.8128], ["Mg", "2c", 0.921, 0.3336, 0.376], ["Mg", "2c", 0.9345, 0.3334, 0.8757], ["Mg", "2c", 0.9686, 0.1669, 0.3129], ["Mg", "2c", 0.9715, 0.1661, 0.9382], ["H", "1a", 0.1405, 0, 0.5445], ["H", "1a", 0.1405, 0, 0.6676], ["H", "1a", 0.1755, 0, 0.4204], ["H", "1a", 0.1815, 0, 0.7905], ["H", "1a", 0.2265, 0, 0.9153], ["H", "1a", 0.2555, 0, 0.2949], ["H", "1a", 0.2765, 0, 0.0413], ["H", "1a", 0.2845, 0, 0.1673], ["H", "1a", 0.5725, 0, 0.5842], ["H", "1a", 0.5845, 0, 0.7096], ["H", "1a", 0.5985, 0, 0.4579], ["H", "1a", 0.6355, 0, 0.8355], ["H", "1a", 0.6605, 0, 0.3304], ["H", "1a", 0.6875, 0, 0.9601], ["H", "1a", 0.7175, 0, 0.206], ["H", "1a", 0.7265, 0, 0.0832], ["H", "1b", 0.1325, 0.5, 0.6066], ["H", "1b", 0.1525, 0.5, 0.4822], ["H", "1b", 0.1535, 0.5, 0.729], ["H", "1b", 0.2105, 0.5, 0.8528], ["H", "1b", 0.2135, 0.5, 0.3575], ["H", "1b", 0.2605, 0.5, 0.9781], ["H", "1b", 0.2765, 0.5, 0.2302], ["H", "1b", 0.2845, 0.5, 0.1045], ["H", "1b", 0.5745, 0.5, 0.6464], ["H", "1b", 0.5785, 0.5, 0.521], ["H", "1b", 0.6095, 0.5, 0.7728], ["H", "1b", 0.6285, 0.5, 0.3937], ["H", "1b", 0.6535, 0.5, 0.8976], ["H", "1b", 0.6925, 0.5, 0.2674], ["H", "1b", 0.7105, 0.5, 0.0217], ["H", "1b", 0.7255, 0.5, 0.145], ["H", "2c", 0.2295, 0.3324, 0.9156], ["H", "2c", 0.2495, 0.3331, 0.295], ["H", "2c", 0.2625, 0.1679, 0.9787], ["H", "2c", 0.2785, 0.333, 0.0418], ["H", "2c", 0.2795, 0.1669, 0.2303], ["H", "2c", 0.2815, 0.333, 0.1671], ["H", "2c", 0.2845, 0.1688, 0.1042], ["H", "2c", 0.5745, 0.1671, 0.5208], ["H", "2c", 0.5755, 0.3332, 0.5842], ["H", "2c", 0.5765, 0.1661, 0.6468], ["H", "2c", 0.5835, 0.3339, 0.7097], ["H", "2c", 0.5995, 0.332, 0.4584], ["H", "2c", 0.6035, 0.1664, 0.7729], ["H", "2c", 0.6245, 0.167, 0.3941], ["H", "2c", 0.6355, 0.3321, 0.8356], ["Si", "2c", 0.2237, 0.1664, 0.6068], ["Si", "2c", 0.2259, 0.3341, 0.5465], ["Si", "2c", 0.2276, 0.334, 0.6672], ["Si", "2c", 0.2363, 0.1654, 0.487], ["Si", "2c", 0.2411, 0.1661, 0.7277], ["Si", "2c", 0.2642, 0.3342, 0.4275], ["Si", "2c", 0.2656, 0.3336, 0.7876], ["Si", "2c", 0.3015, 0.1654, 0.8468], ["Si", "2c", 0.3011, 0.1663, 0.3674], ["Si", "2c", 0.5653, 0.1646, 0.9033], ["Si", "2c", 0.5739, 0.3353, 0.3224], ["Si", "2c", 0.605, 0.3339, 0.9627], ["Si", "2c", 0.6117, 0.1656, 0.2631], ["Si", "2c", 0.624, 0.1663, 0.0222], ["Si", "2c", 0.6313, 0.3332, 0.2032], ["Si", "2c", 0.6352, 0.3326, 0.0825], ["Si", "2c", 0.6374, 0.1655, 0.1428], ["O", "1a", 0.0028, 0, 0.5445], ["O", "1a", 0.0045, 0, 0.6676], ["O", "1a", 0.0376, 0, 0.4204], ["O", "1a", 0.0417, 0, 0.7905], ["O", "1a", 0.0889, 0, 0.9153], ["O", "1a", 0.116, 0, 0.2949], ["O", "1a", 0.1405, 0, 0.0413], ["O", "1a", 0.1491, 0, 0.1673], ["O", "1a", 0.3033, 0, 0.6045], ["O", "1a", 0.3166, 0, 0.4851], ["O", "1a", 0.3227, 0, 0.7249], ["O", "1a", 0.3697, 0, 0.8394], ["O", "1a", 0.3748, 0, 0.3688], ["O", "1a", 0.4905, 0, 0.9124], ["O", "1a", 0.5205, 0, 0.2613], ["O", "1a", 0.5505, 0, 0.1436], ["O", "1a", 0.5535, 0, 0.0225], ["O", "1a", 0.7071, 0, 0.5842], ["O", "1a", 0.7215, 0, 0.7096], ["O", "1a", 0.7366, 0, 0.4579], ["O", "1a", 0.7726, 0, 0.8355], ["O", "1a", 0.7987, 0, 0.3304], ["O", "1a", 0.8263, 0, 0.9601], ["O", "1a", 0.856, 0, 0.206], ["O", "1a", 0.8641, 0, 0.0832], ["O", "1b", 0.0136, 0.5, 0.4822], ["O", "1b", 0.0164, 0.5, 0.729], ["O", "1b", 0.0731, 0.5, 0.8528], ["O", "1b", 0.0749, 0.5, 0.3575], ["O", "1b", 0.1242, 0.5, 0.9781], ["O", "1b", 0.1383, 0.5, 0.2302], ["O", "1b", 0.1491, 0.5, 0.1045], ["O", "1b", 0.3058, 0.5, 0.5451], ["O", "1b", 0.3102, 0.5, 0.6655], ["O", "1b", 0.3417, 0.5, 0.7827], ["O", "1b", 0.3438, 0.5, 0.4268], ["O", "1b", 0.4635, 0.5, 0.3174], ["O", "1b", 0.5265, 0.5, 0.9648], ["O", "1b", 0.5485, 0.5, 0.2056], ["O", "1b", 0.5545, 0.5, 0.0827], ["O", "1b", 0.711, 0.5, 0.6464], ["O", "1b", 0.716, 0.5, 0.521], ["O", "1b", 0.7479, 0.5, 0.7728], ["O", "1b", 0.7666, 0.5, 0.3937], ["O", "1b", 0.7926, 0.5, 0.8976], ["O", "1b", 0.8311, 0.5, 0.2674], ["O", "1b", 0.8494, 0.5, 0.0217], ["O", "1b", 0.863, 0.5, 0.145], ["O", "1b", 0.9961, 0.5, 0.6066], ["O", "2c", 0.003, 0.166, 0.6064], ["O", "2c", 0.0105, 0.3344, 0.5449], ["O", "2c", 0.014, 0.3332, 0.6681], ["O", "2c", 0.0183, 0.1665, 0.4834], ["O", "2c", 0.0206, 0.1664, 0.7293], ["O", "2c", 0.0428, 0.3328, 0.4215], ["O", "2c", 0.0468, 0.3329, 0.791], ["O", "2c", 0.0773, 0.1677, 0.3579], ["O", "2c", 0.0812, 0.168, 0.8536], ["O", "2c", 0.0902, 0.3324, 0.9156], ["O", "2c", 0.1121, 0.3331, 0.295], ["O", "2c", 0.1232, 0.1679, 0.9787], ["O", "2c", 0.1378, 0.1669, 0.2303], ["O", "2c", 0.1419, 0.333, 0.0418], ["O", "2c", 0.1466, 0.333, 0.1671], ["O", "2c", 0.1499, 0.1688, 0.1042], ["O", "2c", 0.307, 0.2624, 0.5773], ["O", "2c", 0.3106, 0.2381, 0.638], ["O", "2c", 0.3122, 0.2409, 0.5179], ["O", "2c", 0.3208, 0.2614, 0.6985], ["O", "2c", 0.3246, 0.2598, 0.4596], ["O", "2c", 0.3348, 0.233, 0.7588], ["O", "2c", 0.3638, 0.2664, 0.8179], ["O", "2c", 0.3855, 0.2453, 0.4027], ["O", "2c", 0.4425, 0.2237, 0.8748], ["O", "2c", 0.4725, 0.2343, 0.3458], ["O", "2c", 0.5034, 0.2647, 0.9323], ["O", "2c", 0.5158, 0.262, 0.2889], ["O", "2c", 0.5359, 0.247, 0.9923], ["O", "2c", 0.5441, 0.2375, 0.2306], ["O", "2c", 0.5508, 0.2533, 0.0511], ["O", "2c", 0.5533, 0.2586, 0.1709], ["O", "2c", 0.5568, 0.244, 0.1112], ["O", "2c", 0.7079, 0.3332, 0.5842], ["O", "2c", 0.7115, 0.1661, 0.6468], ["O", "2c", 0.7136, 0.1671, 0.5208], ["O", "2c", 0.7211, 0.3339, 0.7097], ["O", "2c", 0.7383, 0.332, 0.4584], ["O", "2c", 0.7434, 0.1664, 0.7729], ["O", "2c", 0.7616, 0.167, 0.3941], ["O", "2c", 0.7718, 0.3321, 0.8356], ["O", "2c", 0.7912, 0.1664, 0.8978], ["O", "2c", 0.7923, 0.3322, 0.3305], ["O", "2c", 0.825, 0.3338, 0.9604], ["O", "2c", 0.8309, 0.1652, 0.2679], ["O", "2c", 0.8511, 0.167, 0.0217], ["O", "2c", 0.8588, 0.333, 0.206], ["O", "2c", 0.8642, 0.1667, 0.1446], ["O", "2c", 0.8661, 0.3326, 0.0832]]}}, "values": {"volume_Å3_per_atom": 10.02, "density_g_per_cm3": 2.58, "formation_energy_eV_per_atom": -2.313, "band_gap_eV": 4.41, "least_direct_gap_eV": 4.41, "magnetic_order": "none"}, "measured": ["The calculation began from the structure of COD 9003103 (Capitani and Mellini, American Mineralogist, 2004)."], "notes_on_the_results": {"notes": ["Relaxed Mg₄₈Si₃₄O₈₅(OH)₆₂: space group Pm, 291 atoms in the primitive cell, 10.02 Å³ per atom, 2.58 g/cm³", "Neighbours: Mg1 to Mg32 have 6 O at 2.03 to 2.22 Å [MgO₆ octahedron, angles 81 to 102°]. H1, H20, H21 and H29 have 1 O at 0.96 to 0.97 Å, and face 2 O at 2.78 to 2.86 Å (O–H···O 114 to 128°, beyond van der Waals contact). H2, H15 to H17 and H32 have 1 O at 0.96 to 0.97 Å, and face 1 O at 2.79 to 2.84 Å (O–H···O 119 to 120°, beyond van der Waals contact). H3 and H18 have 1 O at 0.97 Å, and face 2 O at 2.64 to 2.73 Å (O–H···O 118°). H4, H13, H14, H19, H30 and H31 have 1 O at 0.96 to 0.97 Å, and face 1 O at 2.54 to 2.72 Å (O–H···O 118 to 146°). H5, H7, H10, H12, H22, H25, H27, H37 to H42 and H44 have 1 O at 0.97 Å, and face 1 O at 1.91 to 2.00 Å (O–H···O 165 to 178°). H6, H23 and H28 have 1 O at 0.97 Å, and face 1 O at 2.26 to 2.48 Å (O–H···O 145 to 152°). H8, H9, H11, H24, H26, H33 to H36, H43 and H45 to H47 have 1 O at 0.97 Å, and face 1 O at 2.01 to 2.20 Å (O–H···O 154 to 170°). Si1 to Si17 have 4 O at 1.60 to 1.66 Å [SiO₄ tetrahedron, angles 101 to 115°]. O1 to O8, O18 to O32, O41 to O49, O59 to O65 and O83 to O90 have 1 H at 0.96 to 0.97 Å and 3 Mg at 2.03 to 2.14 Å. O9 to O17, O33 to O40, O66 to O74 and O76 to O82 have 2 Si at 1.63 to 1.66 Å (133 to 142° apart). O50 to O58 and O91 to O98 have 1 Si at 1.60 to 1.61 Å and 3 Mg at 2.13 to 2.22 Å. O75 has 2 Si at 1.62 Å (164° apart). The shortest Si–Si distance is 3.02 Å, Mg–Mg 3.05 Å and Mg–Si 3.27 Å.", "DFT ends in this structure from the starting structure.", "Formation energy: −2.313 eV per atom, from hcp Mg (space group P6_3/mmc), H₂ molecules, Si (space group Fd-3m) and O₂ molecules.", "Magnetism: no moments survive from a start with parallel spins.", "Band gap (PBE+D3): 4.41 eV, direct, at Γ. The valence bands are as high at the zone-boundary point k = (0.5, 0, −0.5), to within 0.01 eV. Here k is in the reciprocal axes of the conventional cell."]}, "run_times": {"this_calculation": ["The learned potential PET-MAD, first guess at the structure, which DFT may not use (291 atoms): 5.5 min on 4 vCPUs (AMD EPYC).", "PBE+D3 single point, 4 runs (291 atoms): from 3.6 min (8 k-points, spin-polarised) to 4.3 min (20 k-points) on 16 vCPUs (AMD EPYC), summing to 16 min.", "PBE+D3 relaxation, 3 runs (291 atoms): from 4.3 min (8 k-points, 7 steps) to 5.4 min (9 k-points, 7 steps) on 16 vCPUs (Intel Xeon), summing to 14 min.", "PBE+D3 single point with band energies, 2 runs (291 atoms, 8 k-points): 5.5 min (bands at 26 k-points) and 6.2 min (bands at 25 k-points) on 16 vCPUs (AMD EPYC).", "s-dftd3, D3 dispersion energies at several volumes (291 atoms): 2 s on 4 vCPUs (AMD EPYC).", "Together these used 11 vCPU-hours."]}}